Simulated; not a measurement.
{"formula": "Nd2Ta2O7Cl2", "space_group": "C2/m", "property": "surface energy and band edges", "of": {"face": "(4 0 -1)", "termination": "Cl, with O at 0.09 Å beneath it as cut"}, "method": {"name": "r²SCAN on a slab, with HSE06 for the band edges that are marked so", "program": "our DFT code", "known_error": "In our tests on ten faces, ionisation energies were on average 0.4 eV off in HSE06 and 0.8 in r²SCAN, and up to 1.1 and 1.7 too low (MgO), and seven faces' affinities 0.3 and 0.4 eV off on average, and up to 0.9 and 1.2; the surface energy is untested."}, "notes": ["The band edges are the crystal's own, and leave out the face's states in the gap.", "The cut breaks 4.0 Nd–O (2.41 Å) and 4.0 Ta–O (1.94 Å) bonds per nm², for the two new faces together.", "The band edges leave out the 4f levels of Nd, which may really lie in the gap and set the ionisation energy or the affinity.", "The slab is bare and stoichiometric. A learned potential (PET-OMat) chose its cut and starting positions, from which r²SCAN relaxed it, with its middle held. A reconstruction may have been missed.", "The values leave out spin–orbit coupling.", "The remaining notes are on the crystal's structure and ground state.", "Nd is calculated as trivalent, with its 4f electrons held in the core, so their moment and levels are left out. Its PAW file is pslibrary's, regenerated with an added f projector that was set by agreement with VASP.", "The gap in r²SCAN is usually too narrow, but the 4f levels that are left out, above all Pr's and Tb's, can really lie inside a wide gap, and make the real one narrower still.", "The ground state's values with spin–orbit coupling are our DFT code's without it, plus the changes that VASP finds in r²SCAN, since our DFT code can't add it with our PAW files that hold 4f electrons in the core."], "caution": "Some of these results are doubtful; see the notes after them.", "structure": {"cell": {"a": 15.408, "b": 3.923, "c": 6.912, "beta": 113.61}, "sites": [["Nd", "4i", 0.3085, 0, 0.3358], ["Ta", "4i", 0.0344, 0, 0.2977], ["O", "2a", 0, 0, 0], ["O", "4i", 0.0809, 0, 0.6528], ["O", "4i", 0.1741, 0, 0.4298], ["O", "4i", 0.4553, 0, 0.6638], ["Cl", "4i", 0.3219, 0, 0.9333]], "relaxed_in": "r²SCAN", "starting_structure": "a calculated one from the Materials Project", "slab": {"atoms": 65, "thickness_A": 19.0, "surface_cell": {"a": 3.92, "b": 13.0, "gamma": 81.3}}}, "values": {"surface_energy_J_per_m2": 0.86, "ionisation_energy_eV": 7.39, "electron_affinity_eV": 3.71, "ionisation_energy_hse06_eV": 8.08, "electron_affinity_hse06_eV": 3.4, "gap_at_face_eV": 3.48, "filled_surface_states_above_valence_top_eV": 0.2, "tensile_surface_stress_averaged_over_directions_N_per_m": 0.6, "outer_atoms_move_out_from_slab_middle_A": {"Cl": 0.22}}, "ground_state": {"method": "r²SCAN", "program": "our DFT code", "energy_above_hull_meV_per_atom": 0, "magnetic_order_without_4f_moments": "none"}, "notes_on_the_results": {"notes": ["The surface stress isn't converged with thickness: a thinner slab gives 0.3 N/m."]}, "run_times": {"this_property": ["The learned potential PET-OMat, first guess at the structure, which DFT may not use (13 atoms): 7 s on 4 vCPUs (Intel Xeon).", "The learned potential PET-OMat, screening and relaxations of candidate slabs, 3 runs (at most 128 atoms): from 50 s (1 face) to 9.4 min (14 faces) on 16 vCPUs, summing to 11 min.", "Our DFT code, r²SCAN relaxation in a fixed cell (26 atoms, 15 k-points, cell with vacuum, 7 steps): 86 s on 4 vCPUs (Intel Xeon Platinum 8175M).", "Our DFT code, r²SCAN relaxation in a fixed cell, 5 runs (cell with vacuum): from 29 s (39 atoms, 15 k-points, 6 steps) to 1.8 min (117 atoms, 6 k-points, 9 steps) on 16 vCPUs (Intel Xeon), summing to 5.2 min.", "Our DFT code, r²SCAN single point, 6 runs: from 20 s (13 atoms, 78 k-points) to 2.3 min (26 atoms, 18 k-points, cell with vacuum) on 4 vCPUs, summing to 5.0 min.", "Our DFT code, r²SCAN single point, 6 runs (cell with vacuum): from 13 s (78 atoms, 2 k-points) to 49 s (65 atoms, 12 k-points) on 16 vCPUs (Intel Xeon), summing to 3.1 min.", "Our DFT code, r²SCAN single point with band energies, 3 runs (cell with vacuum): from 37 s (39 atoms, 18 k-points, bands at 26 k-points) to 2.5 min (117 atoms, 6 k-points, bands at 17 k-points) on 16 vCPUs (Intel Xeon), summing to 4.5 min.", "Our DFT code, r²SCAN single point with band energies, 2 runs (13 atoms, bands at 1 k-point): 12 s (36 k-points) and 15 s (48 k-points) on 4 vCPUs (Intel Xeon).", "Our DFT code, HSE06 single point with band energies (13 atoms, 36 k-points, bands at 3 k-points): 46 s on 16 vCPUs (Intel Xeon).", "Our DFT code, HSE06 single point, 3 runs (cell with vacuum): from 4.8 min (26 atoms, 8 k-points) to 97 min (78 atoms, 2 k-points) on 16 vCPUs (Intel Xeon), summing to 1.9 h.", "Together these used 37 vCPU-hours.", "These runs were for 3 cuts of its faces together."]}}